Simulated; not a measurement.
{"formula": "Sc4Mg3Fe", "space_group": "P4/mmm", "property": "electric field gradients and quadrupole couplings", "method": {"name": "r²SCAN", "program": "dft", "known_error": "In our tests on 74 crystals, none a known magnet or with a U, 83 quadrupole couplings lay typically 10% from the measured ones, but small ones can be far off, and in four salts with nearly degenerate d orbitals Fe's Mössbauer splittings were mostly 1.6 to 3 times too large."}, "notes": ["The gradients are for atoms at rest. Vzz is the tensor's principal value of largest size. A coupling is the size of eQVzz/h, for the isotope's tabulated quadrupole moment Q (Stone, IAEA, INDC(NDS)-0833, 2021). A site's number counts its element's sites in the structure's order.", "The gradients are those of the magnetic state, whose order, uneven filling of the orbitals or slight distortion can give a site a gradient or an asymmetry that the structure's symmetry forbids. Where it makes a site's atoms differ, the largest is given. An NQR line leaves out the hyperfine field of that order, which would split it.", "The remaining notes are on the crystal's structure and ground state.", "r²SCAN puts the magnetic metals Cr, Fe and Co too low in energy beside many of their compounds, so one that has been made can seem unstable, most of all where that element is among its competing phases.", "r²SCAN can give a metal moments that are too large, or that the real one lacks, and can choose the wrong order."], "caution": "Some of these results are doubtful; see the notes after them.", "values": {"sites": {"Sc1": {"Vzz_1e21_V_per_m2": -0.38, "asymmetry": 0.0, "Vzz_axis": "along c", "isotope": "45Sc", "quadrupole_coupling_size_MHz": 2.01, "highest_NQR_line_MHz": 0.431}, "Sc2": {"Vzz_1e21_V_per_m2": 1.64, "asymmetry": 0.0, "Vzz_axis": "along c (towards a neighbouring Sc)", "isotope": "45Sc", "quadrupole_coupling_size_MHz": 8.72, "highest_NQR_line_MHz": 1.87}, "Mg1": {"Vzz_1e21_V_per_m2": -0.77, "asymmetry": 0.0, "isotope": "25Mg", "quadrupole_coupling_size_MHz": 3.71, "highest_NQR_line_MHz": 1.11}, "Mg2": {"Vzz_1e21_V_per_m2": -0.45, "asymmetry": 0.0, "isotope": "25Mg", "quadrupole_coupling_size_MHz": 2.15, "highest_NQR_line_MHz": 0.645}, "Fe": {"Vzz_1e21_V_per_m2": 1.61, "asymmetry": 0.0}}}, "structure": {"cell": {"a": 3.25, "c": 16.458}, "sites": [["Sc", "2g", 0, 0, 0.1354], ["Sc", "2g", 0, 0, 0.4079], ["Mg", "1c", 0.5, 0.5, 0], ["Mg", "2h", 0.5, 0.5, 0.2687], ["Fe", "1d", 0.5, 0.5, 0.5]], "relaxed_in": "r²SCAN", "starting_structure": "a calculated one from the Alexandria database"}, "ground_state": {"method": "r²SCAN", "program": "dft", "energy_above_hull_meV_per_atom": 37, "magnetic_order": "antiferromagnetic", "kind_of_order_is_decided_in_this_method": false}, "notes_on_the_results": {"notes": ["At Mg1, Mg2 and Fe, a coarser mesh of k-points may change the gradient by up to a quarter, or by 0.04 × 10²¹ V/m² where it is small.", "The remaining notes are on the crystal's structure and ground state.", "The magnetic order is undecided, since the lowest states are too close to rank with confidence."]}, "run_times": {"this_property": ["r²SCAN single point with electric field gradients, 2 runs (16 atoms, spin-polarised): 55 s (242 k-points) and 87 s (578 k-points) on 16 vCPUs (AMD EPYC)."]}}